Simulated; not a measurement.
{"formula": "KSrIrH6", "space_group": "F-43m", "property": "relaxed structure and formation energy", "method": {"name": "r²SCAN", "program": "dft", "known_error": "On compounds other than oxides and halides in our tests, it missed measured formation enthalpies by 0.06 eV per atom and volumes by 1.6% on average. Its competing phases and elements may have used any of our builds. Put on one zero, their energies agreed within 0.13 meV per atom in nine of ten, but about one magnetic run in fifty ended in another state."}, "notes": ["A learned potential took the relaxation's first steps, and DFT finished it. No distortion of lower symmetry was looked for, except any that an order of spins or orbitals brings, so the crystal may be unstable against one.", "The values with spin–orbit coupling rest on a further run, with no atom moved. All the others leave it out.", "The hull is built from a list of measured and predicted phases of these elements, in the same method. Most of those were relaxed by a learned potential and then loosely by DFT, which in a few left the potential's cell as it was.", "In our tests the cohesive energies of 22 transition metals missed by 0.4 eV per atom on average, and a compound carries its elements' errors in proportion.", "The formation energy leaves out zero-point energy, which matters with so much hydrogen.", "The formation energy is relative to bcc K, fcc Sr (ferromagnetic in r²SCAN, unlike the real metal; the moments lower that metal by about 8 meV per Sr atom), fcc Ir and H₂ molecules.", "Our list of phases has no other structure of this formula, so none was compared.", "The gap in r²SCAN is typically 20 to 30% too narrow, by our tests.", "With spin–orbit coupling a gap in r²SCAN is usually too narrow, so it needn't be nearer the real one than the gap without."], "values": {"formation_energy_eV_per_atom": -0.641, "energy_above_hull_meV_per_atom": 0, "cohesive_energy_eV_per_atom": 3.28, "band_gap_eV": 3.57, "gap_is_direct": false, "least_direct_gap_eV": 3.58, "density_g_per_cm3": 4.65, "volume_Å3_per_atom": 12.88, "magnetic_order": "none", "formation_energy_with_spin_orbit_eV_per_atom": -0.64, "band_gap_with_spin_orbit_eV": 3.21, "least_direct_gap_with_spin_orbit_eV": 3.29, "dimensions_of_bonding": 3, "is_polar": false, "nearest_neighbours_Å": {"Ir–H": 1.67, "K–H": 2.75, "Sr–H": 2.75}, "neighbours": {"K": "12 H at 2.75 Å [KH₁₂ cuboctahedron]", "Sr": "12 H at 2.75 Å [SrH₁₂ cuboctahedron]", "Ir": "6 H at 1.67 Å [IrH₆ octahedron]", "H": "1 Ir at 1.67 Å, 2 K at 2.75 Å and 2 Sr at 2.75 Å"}, "shortest_distances_of_other_pairs_Å": {"K–Ir": 3.35, "Sr–Ir": 3.35, "K–Sr": 3.87}, "lowest_mixture_of_other_formulas": [{"formula": "Sr3Ir2H12", "space_group": "P-3m1", "share_of_atoms": 0.63, "formation_energy_eV_per_atom": -0.68, "structure_is_by_analogy": true}, {"formula": "K3IrH6", "space_group": "Fm-3m", "share_of_atoms": 0.37, "formation_energy_eV_per_atom": -0.468, "structure_is_from": "OQMD"}], "energy_above_that_mixture_meV_per_atom": -40}, "structure": {"cell": {"a": 7.741}, "sites": [["K", "4a", 0, 0, 0], ["Sr", "4b", 0.5, 0.5, 0.5], ["Ir", "4c", 0.25, 0.25, 0.25], ["H", "24g", 0.0336, 0.25, 0.25]], "relaxed_in": "r²SCAN", "before_relaxation": {"source": "a calculated one, made by putting other elements into a structure from the Materials Project or the Crystallography Open Database and relaxing it with the learned potential PET-OMat", "space_group": "F-43m", "cell": {"a": 7.794}, "sites": [["K", "4a", 0, 0, 0], ["Sr", "4b", 0.5, 0.5, 0.5], ["Ir", "4c", 0.25, 0.25, 0.25], ["H", "24g", 0.0334, 0.25, 0.25]]}}, "notes_on_the_results": {"notes": ["Through its 12 H, Sr shares faces with 4 Ir, and corners with 12 Sr. Through its 6 H, Ir shares faces with 4 Sr. That count leaves out K.", "The relaxed crystal is itself among the listed phases, one from our own calculations.", "No moments survive from a start with parallel spins.", "The band gap is indirect, from Γ to X. The least direct gap lies at X."]}, "run_times": {"relaxation_and_ground_state": ["The learned potential PET-MAD, first guess at the structure, which DFT may not use (9 atoms): 15 s on 4 vCPUs (AMD EPYC).", "r²SCAN single point, 3 runs (9 atoms): from 5 s (4×4×4 k-mesh) to 8 s (7×7×7 k-mesh) on 4 vCPUs (Intel Xeon), summing to 20 s.", "r²SCAN relaxation (9 atoms, 5×5×5 k-mesh, 5 steps): 8 s on 4 vCPUs (Intel Xeon).", "r²SCAN single point with band energies, 2 runs (9 atoms, 5×5×5 k-mesh): 4 s (bands at 6 k-points) and 8 s (bands at 33 k-points) on 4 vCPUs (Intel Xeon).", "r²SCAN+SOC single point with band energies (9 atoms, 4×4×4 k-mesh, bands at 8 k-points): 10 s on 4 vCPUs (Intel Xeon).", "r²SCAN+SOC single point with band energies (9 atoms, 4×4×4 k-mesh, with a search for the band edges over many further k-points): 5 s on 16 vCPUs (Intel Xeon).", "Together these used 5.7 vCPU-minutes."]}}